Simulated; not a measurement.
{"formula": "Ba5PdAu2N", "space_group": "Cmc2_1", "property": "relaxed structure and formation energy", "method": {"name": "r²SCAN", "program": "dft", "known_error": "On alloys and other crystals with few anions or none in our tests, it missed measured formation enthalpies by 0.05 eV per atom and volumes by 1.5% on average. Its competing phases and elements may have used any of our builds. Put on one zero, their energies agreed within 0.13 meV per atom in nine of ten, but about one magnetic run in fifty ended in another state."}, "notes": ["A learned potential took the relaxation's first steps, and DFT finished it. No distortion of lower symmetry was looked for, except any that an order of spins or orbitals brings, so the crystal may be unstable against one.", "The values with spin–orbit coupling rest on a further run, with no atom moved. All the others leave it out.", "The hull is built from a list of measured and predicted phases of these elements, in the same method. Most of those were relaxed by a learned potential and then loosely by DFT, which in a few left the potential's cell as it was.", "In our tests the cohesive energies of 22 transition metals missed by 0.4 eV per atom on average, and a compound carries its elements' errors in proportion.", "The states at the Fermi level are averaged over about 0.1 eV.", "A label such as Ba1 counts that element's sites, in the structure's order.", "The formation energy is relative to bcc Ba, fcc Pd (ferromagnetic in r²SCAN, unlike the real metal; the moments lower that metal by about 10 meV per Pd atom), fcc Au and N₂ molecules.", "Our list of phases has no other structure of this formula, so none was compared."], "values": {"formation_energy_eV_per_atom": -0.616, "energy_above_hull_meV_per_atom": 64, "cohesive_energy_eV_per_atom": 3.5, "band_gap_eV": 0.0, "states_at_fermi_level_per_eV_per_atom": 0.6, "unenhanced_sommerfeld_coefficient_mJ_per_K2_per_mol_of_atoms": 1.42, "density_g_per_cm3": 6.54, "volume_Å3_per_atom": 33.87, "magnetic_order": "none", "formation_energy_with_spin_orbit_eV_per_atom": -0.609, "band_gap_with_spin_orbit_eV": 0.0, "states_at_fermi_level_with_spin_orbit_per_eV_per_atom": 0.58, "dimensions_of_bonding": 3, "is_polar": true, "nearest_neighbours_Å": {"Ba–N": 2.41, "Ba–Pd": 3.16, "Ba–Au": 3.27}, "neighbours": {"Ba1": "1 N at 2.41 Å and 4 Au (2 at 3.43 and 2 at 3.44 Å)", "Ba2": "1 N at 2.91 Å, 1 Pd at 3.24 Å and 4 Au (2 at 3.46 and 2 at 3.52 Å)", "Ba3": "1 N at 2.80 Å, 2 Pd at 3.16 Å, 1 Ba at 3.67 Å and 3 Au (2 at 3.70 and 1 at 3.83 Å)", "Ba4": "2 Pd at 3.16 Å and 3 Au (1 at 3.27 and 2 at 3.35 Å)", "Ba5": "2 N at 2.64 Å (123° apart), 1 Pd at 3.16 Å and 1 Au at 3.51 Å", "Pd": "6 Ba (5 at 3.16 and 1 at 3.24 Å) [octahedron, angles 75 to 101°]", "Au1": "7 Ba at 3.35 to 3.83 Å", "Au2": "8 Ba at 3.27 to 3.70 Å", "N": "5 Ba at 2.41 to 2.91 Å [NBa₅ trigonal bipyramid]"}, "lowest_mixture_of_other_formulas": [{"formula": "Ba2PdAu", "space_group": "P2_1/m", "share_of_atoms": 0.444, "formation_energy_eV_per_atom": -0.693, "structure_is_from": "OQMD"}, {"formula": "Ba2N", "space_group": "R-3m", "share_of_atoms": 0.333, "formation_energy_eV_per_atom": -0.59, "structure_is_from": "the Materials Project"}, {"formula": "BaAu", "space_group": "Pnma", "share_of_atoms": 0.222, "formation_energy_eV_per_atom": -0.789, "structure_is_from": "the Materials Project"}], "energy_above_that_mixture_meV_per_atom": 64}, "structure": {"cell": {"a": 4.645, "b": 19.05, "c": 13.78}, "sites": [["Ba", "4a", 0, 0.0144, 0], ["Ba", "4a", 0, 0.1263, 0.2261], ["Ba", "4a", 0, 0.1611, 0.6093], ["Ba", "4a", 0, 0.2241, 0.906], ["Ba", "4a", 0, 0.461, 0.2556], ["Pd", "4a", 0, 0.2953, 0.2526], ["Au", "4a", 0, 0.3562, 0.5415], ["Au", "4a", 0, 0.3958, 0.9154], ["N", "4a", 0, 0.0206, 0.6683]], "relaxed_in": "r²SCAN", "before_relaxation": {"source": "a calculated one from the Alexandria database", "space_group": "Cmc2_1", "cell": {"a": 4.641, "b": 19.305, "c": 14.272}, "sites": [["Ba", "4a", 0, 0.0129, 0], ["Ba", "4a", 0, 0.1256, 0.2233], ["Ba", "4a", 0, 0.1638, 0.6088], ["Ba", "4a", 0, 0.2237, 0.9031], ["Ba", "4a", 0, 0.4585, 0.2545], ["Pd", "4a", 0, 0.2931, 0.2508], ["Au", "4a", 0, 0.3568, 0.54], ["Au", "4a", 0, 0.3971, 0.9087], ["N", "4a", 0, 0.0242, 0.6654]]}}, "notes_on_the_results": {"notes": ["No lower state came from starting with parallel spins."]}, "run_times": {"relaxation_and_ground_state": ["The learned potential PET-MAD, first guess at the structure, which DFT may not use (18 atoms): 17 s on 4 vCPUs (Intel Xeon).", "r²SCAN single point, 2 runs (18 atoms): 27 s (81 k-points, light settings) and 44 s (20 k-points, spin-polarised) on 4 vCPUs (AMD EPYC).", "r²SCAN single point, 3 runs (18 atoms): from 30 s (81 k-points, spin-polarised, light settings) to 40 s (180 k-points) on 16 vCPUs, summing to 1.7 min.", "r²SCAN relaxation (18 atoms, 80 k-points, 6 steps): 58 s on 16 vCPUs (Intel Xeon).", "r²SCAN single point with band energies (18 atoms, 80 k-points, bands at 99 k-points): 63 s on 16 vCPUs (Intel Xeon).", "r²SCAN single point with density of states (18 atoms, 60 k-points, 480-point k-mesh for the density of states): 67 s on 16 vCPUs (AMD EPYC).", "r²SCAN+SOC single point with density of states (18 atoms, 60 k-points, 480-point k-mesh for the density of states): 3.0 min on 16 vCPUs (Intel Xeon).", "Together these used 2.2 vCPU-hours."]}}